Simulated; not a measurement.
{"formula": "AgCu3Pd4O12", "space_group": "Im-3", "property": "relaxed structure and formation energy", "method": {"name": "r²SCAN", "program": "dft", "known_error": "On oxides and halides in our tests, it missed measured formation enthalpies by 0.07 eV per atom and volumes by 1% on average. Its competing phases and elements may have used any of our builds. Put on one zero, their energies agreed within 0.13 meV per atom in nine of ten, but about one magnetic run in fifty ended in another state."}, "notes": ["A learned potential took the relaxation's first steps, and DFT finished it. No distortion of lower symmetry was looked for, except any that an order of spins or orbitals brings, so the crystal may be unstable against one.", "The hull is built from a list of measured and predicted phases of these elements, in the same method. Most of those were relaxed by a learned potential and then loosely by DFT, which in a few left the potential's cell as it was.", "In our tests the cohesive energies of 22 transition metals missed by 0.4 eV per atom on average, and a compound carries its elements' errors in proportion.", "The states at the Fermi level are averaged over about 0.1 eV.", "Our list of phases has no other structure of this formula, so none was compared.", "r²SCAN binds monovalent Cu in oxides too weakly against divalent Cu and the metal, by about 0.1 eV for each Cu atom in our test against measurement. So it makes Cu₂O unstable against CuO and Cu, though the real one is stable."], "caution": "Some of these results are doubtful; see the notes after them.", "structure": {"cell": {"a": 7.444}, "sites": [["Ag", "2a", 0, 0, 0], ["Cu", "6b", 0, 0.5, 0.5], ["Pd", "8c", 0.25, 0.25, 0.25], ["O", "24g", 0, 0.1723, 0.321]], "relaxed_in": "r²SCAN", "before_relaxation": {"source": "a calculated one from the Open Quantum Materials Database", "space_group": "Im-3", "cell": {"a": 7.472}, "sites": [["Ag", "2a", 0, 0, 0], ["Cu", "6b", 0, 0.5, 0.5], ["Pd", "8c", 0.25, 0.25, 0.25], ["O", "24g", 0, 0.1695, 0.3179]]}}, "values": {"formation_energy_eV_per_atom": -0.491, "energy_above_hull_meV_per_atom": 58, "cohesive_energy_eV_per_atom": 3.74, "band_gap_eV": 0.0, "states_at_fermi_level_per_eV_per_atom": 0.33, "unenhanced_sommerfeld_coefficient_mJ_per_K2_per_mol_of_atoms": 0.78, "density_g_per_cm3": 7.38, "volume_Å3_per_atom": 10.31, "magnetic_order": "none", "list_of_orders": [{"order": "parallel spins", "energy_meV_per_magnetic_atom": -3.1}, {"order": "no moments", "energy_meV_per_magnetic_atom": 0}], "dimensions_of_bonding": 3, "is_polar": false, "nearest_neighbours_Å": {"Cu–O": 1.85, "Pd–O": 2.02, "Ag–O": 2.71}, "neighbours": {"Ag": "12 O at 2.71 Å [AgO₁₂ icosahedron]", "Cu": "4 O at 1.85 Å [CuO₄ square]", "Pd": "6 O at 2.02 Å [PdO₆ octahedron]", "O": "1 Cu at 1.85 Å, 2 Pd at 2.02 Å and 1 Ag at 2.71 Å"}, "shortest_distances_of_other_pairs_Å": {"Ag–Pd": 3.22, "Cu–Pd": 3.22, "Ag–Cu": 3.72, "Cu–Cu": 3.72, "Pd–Pd": 3.72}, "lowest_mixture_of_other_formulas": [{"formula": "AgPd3O6", "space_group": "Cmmm", "share_of_atoms": 0.5, "formation_energy_eV_per_atom": -0.489, "structure_is_from": "OQMD"}, {"formula": "Cu3O4", "space_group": "P2_1/c", "share_of_atoms": 0.311, "formation_energy_eV_per_atom": -0.668, "structure_is_by_analogy": true}, {"formula": "CuPd3O6", "space_group": "Cmmm", "share_of_atoms": 0.167, "formation_energy_eV_per_atom": -0.573, "structure_is_from": "OQMD"}, {"formula": "O2", "space_group": "C2/m", "share_of_atoms": 0.022, "formation_energy_eV_per_atom": -0.028, "structure_is_from": "the Materials Project"}], "energy_above_that_mixture_meV_per_atom": 58}, "notes_on_the_results": {"notes": ["Through its 12 O, Ag shares faces with 8 Pd, and edges with 6 Cu. Through its 4 O, Cu shares edges with 2 Ag, and corners with 8 Pd. Through its 6 O, Pd shares faces with 2 Ag, and corners with 6 Cu and 6 Pd (Pd–O–Pd 134°).", "The formation energy is relative to fcc Ag, fcc Cu, fcc Pd (ferromagnetic in r²SCAN, unlike the real metal; the moments lower that metal by about 10 meV per Pd atom) and O₂ molecules.", "This is the lowest state found from eight collinear starts. The list's distances and energies, per Cu or Pd atom, are from rougher runs with fewer k-points, on the structure relaxed from parallel spins. With the two compared states relaxed and with the full k-points, the lowest of them loses its moments.", "By the formula's charges, there are holes on its Cu, its Ag or its anions, which r²SCAN may spread too far. So the real crystal may have moments or a gap, as most other salts with such holes do in our calculations."]}, "run_times": {"relaxation_and_ground_state": ["The learned potential PET-MAD, first guess at the structure, which DFT may not use (20 atoms): 18 s on 4 vCPUs (Intel Xeon).", "r²SCAN single point, 10 runs (20 atoms): from 12 s (5×5×5 k-mesh, light settings) to 34 s (8×8×8 k-mesh) on 4 vCPUs (Intel Xeon), summing to 3.5 min.", "r²SCAN single point, 8 runs (spin-polarised): from 16 s (20 atoms, 8×8×8 k-mesh) to 57 s (20 atoms, 5×5×5 k-mesh, light settings) on 16 vCPUs (Intel Xeon), summing to 3.8 min.", "r²SCAN relaxation, 2 runs (20 atoms, 6×6×6 k-mesh, spin-polarised, 4 steps): 13 to 25 s each on 16 vCPUs.", "r²SCAN single point with band energies (20 atoms, 6×6×6 k-mesh, bands at 64 k-points): 9 s on 16 vCPUs (Intel Xeon).", "Together these used 89 vCPU-minutes."]}}